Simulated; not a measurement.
{"formula": "Ag5VO4F2", "space_group": "Amm2", "property": "dielectric response", "method": {"name": "r²SCAN perturbation theory, at 0 K", "program": "dft", "known_error": "In our tests against measurements, in r²SCAN, electronic permittivities over 5, in transition metals' compounds, were typically 16% too high (12 crystals), and static ones under 20 in those compounds were 13% off (10, mostly measured at room temperature)."}, "notes": ["In our tests on crystals that have gaps under 1.5 eV and no Pb or Bi, the electronic permittivity was up to 40% off.", "The indices and the reflectance, at normal incidence, hold well below the gap and above the vibrations, and the polarisability is by Clausius and Mossotti's relation. A single permittivity is a mean over directions, and the single index and the reflectance follow from the mean electronic permittivity. The principal indices are listed lowest first, and the birefringence is their spread.", "Tensors have x along a and y in the plane of a and b, and a Born tensor is that of the atom at its site's listed position, with a row for each direction of the field. An element's sites are numbered in the structure's order.", "The listed frequencies are harmonic, at Γ and transverse, with each degenerate set given once. Stability away from Γ wasn't calculated.", "The remaining notes are on the crystal's structure and ground state.", "r²SCAN puts Cu's and Ag's filled d levels too high, so such a compound's gap is typically 0.8 to 1.5 eV too narrow, and can close."], "caution": "Some of these results are doubtful; see the notes after them.", "structure": {"cell": {"a": 6.962, "b": 8.994, "c": 5.486}, "sites": [["Ag", "2a", 0, 0, 0], ["Ag", "8f", 0.2508, 0.1645, 0.3723], ["V", "2b", 0.5, 0, 0.8457], ["O", "4c", 0.3033, 0, 0.0364], ["O", "4e", 0.5, 0.1568, 0.6656], ["F", "4d", 0, 0.1875, 0.6635]], "relaxed_in": "r²SCAN", "starting_structure": "a calculated one from the Alexandria database"}, "values": {"static_permittivity": 11.9, "electronic_permittivity": 5.16, "ionic_permittivity": 6.74, "refractive_index": 2.27, "principal_refractive_indices": [2.186, 2.306, 2.323], "birefringence": 0.138, "reflectance_below_the_gap": 0.151, "electronic_polarisability_Å3_per_formula_unit": 23.8, "static_permittivity_tensor": [[10.7, 0, 0], [0, 14.8, 0], [0, 0, 10.2]], "electronic_permittivity_tensor": [[5.32, 0, 0], [0, 4.78, 0], [0, 0, 5.4]], "born_charges_e": [{"site": "Ag1", "mean": 1.12, "tensor": [[1.26, 0, 0], [0, 1.25, 0], [0, 0, 0.84]]}, {"site": "Ag2", "mean": 1.35, "tensor": [[1.48, -0.15, -0.07], [-0.14, 1.16, 0.03], [0.07, 0.06, 1.42]]}, {"site": "V", "mean": 4.38, "tensor": [[4.29, 0, 0], [0, 4.25, 0], [0, 0, 4.62]]}, {"site": "O1", "mean": -2.01, "tensor": [[-2.94, 0, 1.71], [0, -1.04, 0], [1.45, 0, -2.04]]}, {"site": "O2", "mean": -1.98, "tensor": [[-1.1, 0, 0], [0, -2.79, 1.1], [0, 1.45, -2.06]]}, {"site": "F", "mean": -1.47, "tensor": [[-1.69, 0, 0], [0, -1.24, -0.08], [0, 0.02, -1.47]]}], "infrared_active_frequencies_cm-1": [36, 38, 65, 71, 73, 74, 86, 95, 98, 115, 123, 154, 180, 193, 197, 207, 258, 271, 310, 320, 328, 352, 379, 724, 748, 777, 807], "permittivity_that_each_adds": [0.21, 0.25, 0.02, 0.03, 0.05, 0.03, 0.22, 1.81, 0.37, 0.07, 0.06, 0.57, 0.49, 0.56, 0.68, 0.0, 0.36, 0.01, 0.01, 0.0, 0.05, 0.0, 0.03, 0.26, 0.3, 0.29, 0.01], "other_optical_frequencies_cm-1": [15, 37, 64, 95, 223, 298], "highest_polar_longitudinal_frequency_cm-1": 840}, "ground_state": {"method": "r²SCAN", "program": "dft", "energy_above_hull_meV_per_atom": 24, "magnetic_order": "none"}, "notes_on_the_results": {"notes": ["The k-mesh may be coarse for the vibrations. It wasn't refined further, since a small error in their forces would change the static permittivity by under 4%.", "The least direct gap is only 1.23 eV in r²SCAN, whose gaps are usually too narrow, so the electronic permittivity and the figures that grow with it may be too large. In our tests r²SCAN's ε∞ was 7% above measurement in GaAs, but 29% in Cu₂O, whose band edge has d states.", "Of the 6.74 that the ions add to the mean permittivity, 1.81 comes from the vibration at 95 cm⁻¹ (kinetic energy 44% Ag, 26% O and 24% V), 0.68 from that at 197 cm⁻¹ (53% O, 21% V and 17% Ag) and 0.57 from that at 154 cm⁻¹ (65% F and 30% Ag). The lowest vibration that adds 0.1 or more is at 36 cm⁻¹ (79% Ag and 14% O), and adds 0.21. The polar vibrations' mean frequency, weighted by what each adds and taken over inverse squares, is 97 cm⁻¹.", "The lowest optical vibration's kinetic energy is 84% Ag, and the highest one's 99% O.", "The lowest frequency is too near zero to tell whether the crystal would distort, since for such a vibration a real one under 20 cm⁻¹ can't be told from an imaginary one.", "In this method a strain lowers the structure's energy, so it is mechanically unstable, and these values are for it undistorted."]}, "run_times": {"this_property": ["r²SCAN DFPT Γ-point phonons, permittivity and Born charges with their ground state (12 atoms, 144 k-points, further k-points of its own for the field's response): 2.4 min on 16 vCPUs (Intel Xeon)."]}}